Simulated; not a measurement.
{"material": "amorphous In₄₅Zn₃₂Ge₂₃ oxide", "nominal_atomic_percent": {"Ge": 9.37, "In": 18.33, "O": 59.27, "Zn": 13.03}, "how_its_cells_were_made": "The learned potential PET-MAD-S 1.6 cooled 6 melts of about 98 atoms (starting temperature 3500 to 4200 K) at 78 to 240 K/ps, with its pressure corrected to DFT's, to 45% of their starting temperature, and then to 300 K in a few ps. VASP, in r²SCAN+rVV10 without spin, then relaxed each glass's atoms and volume at 0 K. Springs kept the hot anions from pairing. So fast a quench leaves more disorder than a real glass has, and the composition may really crystallise or unmix.", "cell": "Number 4 of 6. One cell's values scatter about the glass's.", "atoms_in_the_cell": {"Ge": 9, "In": 18, "O": 58, "Zn": 13}, "structure": {"method": "A learned potential's quench, last relaxed in r²SCAN+rVV10 by our DFT code.", "cubic_cell_side_angstrom": 10.827, "positions_angstrom": {"Ge": [[9.77, 5.1, 1.28], [3.77, 4.85, 7.0], [8.25, 1.64, 2.9], [6.25, 9.1, 0.99], [7.27, 9.15, 7.53], [2.24, 7.08, 4.39], [4.05, 5.03, 10.17], [8.92, 8.67, 0.72], [1.69, 1.43, 2.25]], "In": [[7.29, 6.42, 9.91], [2.29, 7.99, 7.33], [9.61, 7.12, 6.16], [0.86, 7.62, 10.66], [4.55, 0.12, 8.5], [2.6, 3.47, 4.1], [2.41, 10.83, 5.58], [4.02, 8.36, 10.16], [9.61, 4.12, 8.33], [6.37, 3.54, 8.62], [10.67, 10.16, 7.71], [7.7, 6.75, 3.5], [9.98, 1.85, 10.63], [6.63, 3.87, 1.62], [6.86, 0.97, 10.47], [4.95, 0.82, 2.98], [10.61, 1.91, 5.42], [8.39, 10.17, 4.76]], "O": [[1.82, 8.07, 3.01], [4.17, 0.51, 6.55], [9.0, 8.74, 7.37], [1.08, 9.32, 6.2], [7.8, 3.24, 3.45], [3.19, 3.21, 6.86], [3.18, 0.63, 1.71], [2.37, 9.04, 0.42], [9.27, 0.38, 6.36], [1.09, 1.12, 6.9], [6.59, 7.6, 8.02], [2.39, 5.87, 7.2], [5.25, 10.2, 10.61], [9.61, 6.12, 2.69], [3.04, 3.63, 10.38], [6.91, 10.66, 8.38], [8.22, 2.28, 9.26], [3.75, 10.23, 4.1], [9.03, 7.55, 10.24], [0.82, 3.69, 5.03], [5.85, 7.62, 0.06], [10.52, 8.75, 1.36], [1.52, 1.24, 4.01], [0.56, 0.85, 1.09], [3.37, 7.84, 5.49], [5.17, 9.4, 2.31], [7.76, 9.98, 0.33], [0.36, 5.72, 0.38], [3.93, 8.94, 8.22], [0.36, 3.15, 9.34], [4.71, 5.02, 8.49], [7.73, 5.05, 8.43], [5.33, 1.93, 9.36], [5.1, 5.13, 5.92], [8.07, 5.8, 5.45], [4.44, 2.54, 4.13], [3.12, 6.47, 10.38], [10.37, 3.46, 1.28], [8.27, 1.73, 1.14], [2.13, 3.13, 2.08], [9.18, 8.29, 4.37], [9.6, 0.93, 3.74], [6.21, 5.49, 2.73], [10.45, 5.83, 7.53], [7.03, 0.46, 3.46], [6.6, 2.71, 6.66], [5.99, 7.38, 4.62], [0.97, 8.53, 8.84], [5.71, 4.73, 10.69], [3.02, 5.56, 3.89], [0.64, 6.7, 5.03], [6.71, 9.6, 5.9], [8.18, 4.98, 0.53], [2.77, 0.91, 9.5], [9.26, 3.1, 6.54], [10.45, 0.07, 9.61], [5.59, 2.03, 1.27], [7.66, 8.21, 1.93]], "Zn": [[3.89, 1.87, 0.09], [8.03, 1.45, 7.38], [6.43, 6.53, 6.39], [5.03, 9.0, 4.86], [1.89, 2.23, 8.3], [0.81, 5.06, 6.26], [1.43, 10.6, 10.41], [7.81, 3.84, 5.42], [1.3, 3.94, 0.35], [4.87, 2.2, 5.98], [3.1, 9.42, 2.28], [4.92, 5.82, 4.04], [10.67, 7.8, 3.14]]}}, "density": {"method": "The volume that VASP's r²SCAN+rVV10 gave after the learned potential's quench.", "known_error": "It was 4% from the measured density (root mean square) in 45 oxide glasses and dense films.", "g_per_cm3": 5.89}, "thermal_conductivity": {"method": "Calculated by the harmonic theory of Allen and Feldman, in r²SCAN+rVV10 without spin, by our plane-wave PAW DFT code. That relaxed the cell's atoms again at its volume, to 0.003 eV/Å, and found its force constants by perturbation theory, at 500 eV and Γ. They were interpolated to 4×4×4 wavevectors, with the long-ranged forces of the Born charges. A mode's diffusivity sums its couplings to the others by the heat flux, and we gave that sum's delta function a Gaussian's standard deviation of 1 meV, which is four spacings of the lower half of the modes. The modes have Bose–Einstein statistics, and the structure is frozen at every temperature. Anharmonicity, the long free paths of sound waves, any electrons' heat and a film's interfaces are left out.", "known_error": "It usually reads low, and it failed its check on films. For about 55 bulk oxide glasses at room temperature, it gave a median 0.8 of the measured value, and 0.65 to 1.1 for eight in ten. About a quarter of those were measured as diffusivities, which we multiplied by our own heat capacities. For 19 oxide and nitride films the median was 0.8 too, but that range was 0.5 to 1.6, and it predicted the changes between one laboratory's films no better than assuming none. In–Zn and In–Ga–Zn oxides read 0.45 to 0.75, and no oxide of Hf or Zr could be checked. Other temperatures are nearly unchecked, and the cold values can be much lower still, as Si₃N₄'s was at 100 K.", "at_300_k_w_per_m_k": 0.697, "along_x_y_and_z_at_300_k_w_per_m_k": [0.756, 0.674, 0.662], "by_temperature_w_per_m_k": {"100 K": 0.417, "150 K": 0.535, "200 K": 0.611, "250 K": 0.662, "300 K": 0.697, "400 K": 0.739, "500 K": 0.762, "600 K": 0.776}}, "dielectric_response": {"method": "Perturbation theory in r²SCAN+rVV10 by our DFT code, on a shifted 2×2×2 mesh, with the ions' part from the harmonic modes at Γ. One soft mode can dominate that part in a cell.", "known_error": "These weren't themselves checked against measurements. In 356 oxide cells both constants were a median 2% above those of a method in VASP, whose static constant erred by about 25% against measured oxides. That one was 1.6 to 1.8 times too high for five of nine films with much La or Zr, and only 0.4 to 0.6 of the four highest measured constants, those of Nb₂O₅, SrTa₂O₆, LaLuO₃ and a bismuth borate.", "electronic_dielectric_constant": 3.98, "static_dielectric_constant": 12.1, "mean_born_charges_e": {"Ge": 3.24, "In": 3.24, "O": -2.0, "Zn": 2.18}}, "notes_on_the_results": {"remarks": ["1 of the 6 melts showed Bragg peaks at first, and ended amorphous only when cooled again, faster."]}, "run_times": ["r²SCAN+rVV10 relaxation, perturbation theory with a field and Allen–Feldman sums in our DFT code (98 atoms): 688 s on 16 vCPUs (AMD EPYC)."]}